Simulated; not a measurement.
{"material": "amorphous SiO₂/largely crystalline HfO₂ with an oxide layer of 50% B and 50% Ce", "family": "dipole layers between amorphous silica and largely crystalline hafnia", "design": {"dopant": "B", "codopant": "Ce", "share": 50}, "added_cations_1e14_per_cm2": {"B": 3.63, "Ce": 3.63}, "method": "Learned potentials made this structure. NEP89 quenched the two films, and PET-MAD relaxed them, and then, with every mass set to 25 u, melted the middle of the stack at 5000 K, held it at 3200 K for 4.5 ps, cooled it to 1400 K in 9 ps and then to 100 K, and relaxed it. r²SCAN at 500 eV (PAW, Γ point, dipole correction) then relaxed it for up to 12 steps, towards 0.12 eV/Å. Atoms tagged 0 stayed where the potentials put them, and those tagged 2 moved as one body. The undoped stacks' and crystalline oxides' values were calculated beforehand in the DFT code, with the same PAW files. A threshold shift is the vacuum step of a blank, which is the same stack with a layer of HfO₂, less this stack's.", "check_against_measurements": "This method missed its check: for six elements, differences between mean shifts were 0.32 V off, where 0.25 was allowed and predicting no change gives 0.44. That supports a large change's direction, and not its size. The other quantities are unchecked. No measured shift was compared for B. No measured shift was compared for Ce.", "limits": "There is no silicon channel, gate metal or fixed charge, and the layer was put at the interface by hand. The potentials have no explicit long-range electrostatics. PET-MAD's energies favour large dipoles more than r²SCAN's do, so it probably exaggerates differences between layers. The slab's free faces can set its gap. The melt's height is fixed by an assumed volume for each oxide, which the added thickness mostly repeats.", "note": "This is one small glass. Its step scatters from glass to glass by 0.6 to 1.2 V, depending on the layer, so only the mean of many is a prediction. A state's shares are as the DFT code divides it among the atoms, and another division would give other shares.", "zero_of_the_shifts": "The blank only adds HfO₂ to HfO₂, which should shift nothing, yet its vacuum step lies 0.26 ± 0.05 V from that of the stack with no layer, for an unknown cause. So the zero of these shifts is unsure by about that much, and those from the blank were mostly more negative than the measured ones.", "threshold_shift_of_all_cells_V": {"mean": -0.518, "standard_error": 0.064, "cells": 124, "mean_from_the_stack_with_no_layer": -0.257}, "r2SCAN": {"vacuum_step_hafnia_less_silica_eV": 0.273, "slab_gap_eV": 0.963, "highest_filled_state_shares": {"O": 0.95, "Si": 0.0, "Hf": 0.05, "Ce": 0.0, "B": 0.0}, "lowest_empty_state_shares": {"O": 0.04, "Si": 0.0, "Hf": 0.0, "Ce": 0.96, "B": 0.0}, "threshold_shift_V": -1.975, "largest_force_left_eV_per_angstrom": 0.078, "dopants": {"B": {"effective_coordination_number": 2.98, "oxygen_bond_angstrom": 1.368, "share_of_its_oxygens_on_Si": 0.27, "share_of_its_oxygens_on_Hf": 0.55}, "Ce": {"effective_coordination_number": 5.14, "oxygen_bond_angstrom": 2.234, "share_of_its_oxygens_on_Si": 0.31, "share_of_its_oxygens_on_Hf": 0.56}}, "Si_O_Si_bridges": 43, "oxygens_on_one_Si": 9, "O_O_bonds": 0}, "structure_from_the_learned_potentials": {"cell_angstrom": [10.5, 10.5, 29.0], "elements": "O O O O O Si Si Si Si O Si Si O O O O O O O O Si Si O O Si Si O O O O Si O O Si Si O O Si O O Si Si Si Si O Si O O O O O O Si Si O O O Si O O O O O Si O O O O O Si O O Hf O Hf Hf Hf Hf O O O O O O O O O O O Hf O O O O O O O O O O O O O O Hf Hf Hf O O O O O Hf Hf Hf O O O O O Hf Hf Hf Hf Hf Hf O Hf O Hf Hf O O O O O Hf Hf O O Hf O O O O O Ce B O Ce O O O B O Ce O O O O O B O O Ce B", "tags": "0110100111100100111001010110001111000011111110111000011100000000001110012211112111212112212221211212122112122121212112121221222211221111212221121111111111111111111111", "positions_angstrom": [[1.5, 6.109, 8.588], [9.269, 10.073, 12.378], [0.984, 10.308, 11.147], [9.453, 1.032, 5.261], [1.69, 7.789, 11.969], [4.208, 8.184, 6.267], [9.647, 2.476, 6.056], [9.201, 5.174, 11.044], [1.586, 8.864, 10.784], [4.906, 8.695, 11.614], [6.986, 3.964, 9.421], [3.072, 6.487, 8.455], [7.533, 4.379, 7.958], [8.202, 4.036, 10.471], [8.498, 3.562, 5.643], [2.8, 2.696, 7.581], [2.217, 1.831, 9.803], [5.781, 0.073, 13.481], [3.219, 4.338, 10.489], [9.347, 2.106, 7.619], [7.524, 4.675, 6.371], [0.254, 3.05, 12.429], [7.769, 8.031, 7.7], [1.89, 2.819, 12.232], [6.704, 9.218, 7.73], [0.154, 6.95, 8.928], [8.455, 6.066, 12.145], [3.265, 4.152, 5.496], [8.193, 6.123, 5.987], [9.105, 8.671, 5.46], [2.868, 2.792, 10.95], [7.301, 8.825, 12.212], [9.194, 0.352, 9.749], [6.021, 9.791, 12.11], [9.963, 10.041, 5.773], [0.976, 9.902, 5.253], [5.645, 8.907, 6.545], [2.952, 1.328, 8.445], [6.165, 0.327, 10.846], [10.029, 1.953, 11.506], [4.508, 5.284, 10.841], [4.486, 8.474, 10.084], [9.975, 0.398, 11.181], [8.613, 6.473, 13.729], [9.625, 6.077, 9.775], [2.338, 2.895, 6.024], [8.939, 8.097, 13.699], [3.971, 6.766, 9.919], [5.797, 4.937, 9.936], [3.351, 7.867, 7.62], [0.69, 3.065, 5.892], [9.98, 10.101, 7.395], [4.397, 5.188, 6.134], [5.347, 1.416, 10.001], [5.694, 8.82, 9.056], [4.751, 5.502, 12.37], [5.934, 4.643, 5.931], [2.359, 10.478, 5.868], [3.961, 5.355, 7.703], [3.424, 9.337, 5.447], [2.252, 0.192, 7.501], [2.692, 1.472, 5.274], [4.458, 0.77, 8.709], [8.807, 7.499, 6.593], [10.143, 7.243, 7.456], [4.354, 6.725, 5.52], [0.542, 8.304, 9.669], [0.044, 4.521, 11.695], [6.389, 2.462, 9.355], [9.003, 0.622, 8.177], [7.481, 0.161, 7.747], [3.01, 9.136, 9.988], [3.978, 5.033, 23.318], [5.128, 3.282, 23.742], [8.705, 9.727, 17.176], [5.47, 3.6, 18.076], [8.07, 4.856, 19.595], [3.539, 8.512, 15.921], [10.377, 3.292, 23.747], [1.486, 10.263, 20.09], [1.451, 3.35, 20.099], [2.94, 9.982, 14.723], [2.685, 3.29, 23.693], [3.97, 1.592, 15.307], [5.448, 5.034, 21.929], [9.181, 0.597, 18.492], [6.14, 1.595, 17.967], [5.447, 8.535, 21.926], [10.374, 10.291, 23.741], [5.584, 10.094, 18.481], [7.932, 10.289, 23.692], [7.974, 8.539, 21.735], [5.448, 1.537, 21.924], [10.034, 3.064, 13.848], [2.683, 10.287, 23.689], [6.755, 0.028, 20.058], [9.23, 3.104, 20.102], [2.727, 1.542, 21.734], [8.468, 3.084, 17.777], [2.725, 8.541, 21.729], [9.968, 5.844, 14.364], [5.125, 10.286, 23.739], [5.122, 6.784, 23.741], [10.327, 8.999, 16.37], [2.809, 4.984, 19.626], [1.313, 10.292, 22.216], [2.482, 1.522, 19.583], [7.976, 5.038, 21.737], [10.373, 6.788, 23.742], [3.672, 7.246, 14.243], [7.931, 6.792, 23.692], [1.553, 7.532, 15.624], [6.566, 3.286, 22.217], [7.84, 1.681, 19.5], [1.316, 3.292, 22.218], [3.867, 0.137, 19.284], [6.988, 6.536, 20.033], [7.977, 1.541, 21.736], [4.729, 8.281, 19.143], [7.935, 3.289, 23.694], [5.973, 0.888, 15.285], [3.975, 8.535, 23.315], [9.226, 8.539, 23.32], [5.967, 6.919, 18.294], [6.562, 6.786, 22.217], [9.229, 5.038, 23.321], [2.681, 6.791, 23.685], [3.981, 1.535, 23.317], [1.96, 6.825, 20.01], [10.43, 3.163, 18.433], [6.564, 10.287, 22.216], [0.197, 8.541, 21.93], [6.933, 5.131, 17.832], [6.617, 3.404, 19.972], [7.156, 8.639, 17.901], [3.782, 3.069, 19.039], [9.229, 1.541, 23.321], [2.737, 8.711, 19.539], [0.199, 1.544, 21.93], [2.726, 5.036, 21.732], [1.311, 6.79, 22.214], [2.492, 8.701, 17.609], [0.088, 3.688, 16.43], [0.197, 5.04, 21.928], [7.773, 0.168, 15.802], [5.06, 9.895, 16.484], [4.96, 5.593, 14.7], [8.519, 9.011, 12.777], [1.696, 1.523, 14.962], [8.676, 3.695, 15.469], [7.369, 5.824, 14.554], [6.83, 2.743, 15.135], [4.984, 7.011, 16.44], [0.587, 7.902, 16.534], [4.517, 4.072, 16.371], [2.331, 3.212, 16.016], [1.625, 5.07, 17.938], [9.971, 5.245, 18.817], [4.572, 5.465, 18.903], [0.171, 7.041, 17.54], [2.656, 4.78, 14.485], [2.861, 0.8, 14.946], [4.361, 2.131, 11.097], [1.464, 1.916, 17.903], [1.597, 6.481, 13.711], [0.468, 5.846, 18.069]]}, "structure_after_r2SCAN": {"cell_angstrom": [10.5, 10.5, 29.0], "elements": "O O O O O Si Si Si Si O Si Si O O O O O O O O Si Si O O Si Si O O O O Si O O Si Si O O Si O O Si Si Si Si O Si O O O O O O Si Si O O O Si O O O O O Si O O O O O Si O O Hf O Hf Hf Hf Hf O O O O O O O O O O O Hf O O O O O O O O O O O O O O Hf Hf Hf O O O O O Hf Hf Hf O O O O O Hf Hf Hf Hf Hf Hf O Hf O Hf Hf O O O O O Hf Hf O O Hf O O O O O Ce B O Ce O O O B O Ce O O O O O B O O Ce B", "tags": "0110100111100100111001010110001111000011111110111000011100000000001110012211112111212112212221211212122112122121212112121221222211221111212221121111111111111111111111", "positions_angstrom": [[1.5, 6.109, 8.588], [9.285, 10.235, 12.379], [1.011, 10.332, 11.12], [9.453, 1.032, 5.261], [1.803, 7.81, 11.855], [4.208, 8.184, 6.267], [9.647, 2.476, 6.056], [9.259, 5.212, 11.007], [1.636, 8.914, 10.719], [4.987, 8.767, 11.598], [7.013, 3.996, 9.425], [3.072, 6.487, 8.455], [7.533, 4.379, 7.958], [8.219, 4.081, 10.486], [8.498, 3.562, 5.643], [2.8, 2.696, 7.581], [2.251, 1.856, 9.807], [6.115, 0.147, 13.384], [3.308, 4.365, 10.423], [9.347, 2.106, 7.619], [7.524, 4.675, 6.371], [0.365, 3.133, 12.35], [7.769, 8.031, 7.7], [1.996, 2.919, 12.203], [6.704, 9.218, 7.73], [0.174, 6.983, 8.919], [8.598, 6.123, 12.141], [3.265, 4.152, 5.496], [8.193, 6.123, 5.987], [9.105, 8.671, 5.46], [2.948, 2.83, 10.915], [7.448, 8.824, 12.032], [9.219, 0.385, 9.745], [6.179, 9.824, 12.021], [9.963, 10.041, 5.773], [0.976, 9.902, 5.253], [5.645, 8.907, 6.545], [2.952, 1.328, 8.445], [6.252, 0.348, 10.746], [10.145, 2.032, 11.429], [4.574, 5.336, 10.785], [4.519, 8.51, 10.088], [10.028, 0.475, 11.159], [8.874, 6.596, 13.684], [9.608, 6.141, 9.739], [2.338, 2.895, 6.024], [9.048, 8.229, 13.646], [3.989, 6.803, 9.903], [5.853, 5.024, 9.869], [3.351, 7.867, 7.62], [0.69, 3.065, 5.892], [9.98, 10.101, 7.395], [4.397, 5.188, 6.134], [5.38, 1.433, 9.965], [5.714, 8.819, 9.045], [4.858, 5.567, 12.295], [5.934, 4.643, 5.931], [2.359, 10.478, 5.868], [3.961, 5.355, 7.703], [3.424, 9.337, 5.447], [2.252, 0.192, 7.501], [2.692, 1.472, 5.274], [4.458, 0.77, 8.709], [8.807, 7.499, 6.593], [10.143, 7.243, 7.456], [4.354, 6.725, 5.52], [0.591, 8.353, 9.608], [0.134, 4.558, 11.553], [6.395, 2.509, 9.332], [9.003, 0.622, 8.177], [7.481, 0.161, 7.747], [3.068, 9.203, 9.955], [4.396, 5.304, 23.133], [5.546, 3.554, 23.558], [9.111, 9.976, 17.019], [5.854, 3.836, 17.94], [8.474, 5.129, 19.443], [3.918, 8.708, 15.763], [10.796, 3.563, 23.562], [1.894, 10.527, 19.902], [1.843, 3.615, 19.904], [3.364, 10.121, 14.475], [3.104, 3.561, 23.509], [4.317, 1.767, 15.068], [5.867, 5.305, 21.744], [9.576, 0.835, 18.339], [6.501, 1.829, 17.771], [5.866, 8.806, 21.742], [10.793, 10.562, 23.557], [5.987, 10.332, 18.31], [8.351, 10.561, 23.508], [8.393, 8.81, 21.55], [5.867, 1.808, 21.739], [10.194, 3.172, 13.778], [3.101, 10.558, 23.505], [7.153, 0.278, 19.875], [9.626, 3.368, 19.917], [3.145, 1.813, 21.55], [8.852, 3.257, 17.594], [3.144, 8.812, 21.545], [10.285, 6.028, 14.229], [5.543, 10.557, 23.555], [5.541, 7.055, 23.557], [10.752, 9.295, 16.214], [3.203, 5.246, 19.448], [1.732, 10.563, 22.032], [2.911, 1.767, 19.439], [8.394, 5.309, 21.552], [10.792, 7.059, 23.558], [3.993, 7.359, 14.13], [8.349, 7.063, 23.508], [1.91, 7.754, 15.479], [6.985, 3.557, 22.032], [8.238, 1.922, 19.347], [1.735, 3.563, 22.034], [4.274, 0.379, 19.112], [7.402, 6.808, 19.835], [8.396, 1.812, 21.551], [5.117, 8.519, 18.937], [8.353, 3.56, 23.509], [6.328, 1.086, 15.144], [4.394, 8.806, 23.13], [9.644, 8.81, 23.136], [6.374, 7.161, 18.12], [6.981, 7.057, 22.033], [9.647, 5.309, 23.136], [3.1, 7.062, 23.501], [4.399, 1.807, 23.133], [2.356, 7.085, 19.82], [10.842, 3.385, 18.284], [6.982, 10.558, 22.032], [0.616, 8.812, 21.746], [7.334, 5.35, 17.646], [7.027, 3.66, 19.778], [7.552, 8.884, 17.705], [4.184, 3.317, 18.902], [9.648, 1.812, 23.137], [3.134, 8.97, 19.363], [0.617, 1.816, 21.746], [3.145, 5.307, 21.548], [1.73, 7.061, 22.029], [2.852, 8.959, 17.424], [0.486, 3.89, 16.285], [0.615, 5.311, 21.744], [8.146, 0.435, 15.671], [5.416, 10.113, 16.319], [5.29, 5.707, 14.635], [8.609, 9.099, 12.697], [2.045, 1.612, 14.748], [8.947, 3.89, 15.453], [7.683, 5.95, 14.573], [7.08, 2.986, 15.007], [5.37, 7.224, 16.259], [0.987, 8.185, 16.41], [4.828, 4.261, 16.244], [2.642, 3.307, 15.852], [2.014, 5.356, 17.761], [10.335, 5.472, 18.581], [4.978, 5.709, 18.731], [0.542, 7.322, 17.401], [2.995, 4.906, 14.38], [3.236, 0.937, 14.712], [4.418, 2.138, 11.084], [1.879, 2.144, 17.745], [1.932, 6.592, 13.661], [0.853, 6.109, 17.894]]}, "run_times": ["melt and quench of 2 cells with the learned potential PET-MAD, 64 runs (166 atoms): 3,548 to 6,232 s each on 4 vCPUs (AMD EPYC, Intel Xeon).", "r²SCAN relaxation, 127 runs (166 atoms): 503 to 9,206 s each on 16 vCPUs (AMD EPYC, Intel Xeon).", "HSE06 single point, 4 runs (166 atoms): 653 to 1,732 s each on 16 vCPUs (AMD EPYC, Intel Xeon)."]}